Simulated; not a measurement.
{"formula": "C14H14Cl2Sn", "space_group": "C2/c", "property": "band gap", "method": {"name": "HSE06, without phonons or spin–orbit coupling, but for the values that name the coupling", "program": "dft", "known_error": ""}, "notes": ["HSE06's band edges were sought on its k-mesh, at points where the ground state's bands lie at or near their edges, and where its own levels pointed to a narrower gap. So a place that symmetry doesn't fix is usually taken from those bands, and is only rough.", "The change that spin–orbit coupling makes to the gap is from HSE06 made self-consistent with it.", "Coordinates of k are in the reciprocal axes of the conventional cell."], "values": {"band_gap_eV": 3.74, "gap_type": "indirect", "valence_top_at": "zone-boundary point k = (0.5, 0.5, −0.5)", "conduction_bottom_at": "zone-boundary point k = (1, 0, 0)", "least_direct_gap_eV": 3.89, "least_direct_gap_at": "near k = (1, 0.47, 0)", "band_gap_with_spin_orbit_eV": 3.74, "least_direct_gap_with_spin_orbit_eV": 3.9}, "structure": {"cell": {"a": 23.567, "b": 4.702, "c": 11.995, "beta": 92.78}, "sites": [["Sn", "4e", 0, 0.0219, 0.25], ["C", "8f", 0.08, 0.1805, 0.3216], ["C", "8f", 0.1216, 0.0487, 0.848], ["C", "8f", 0.1252, 0.1747, 0.9538], ["C", "8f", 0.1593, 0.1389, 0.7687], ["C", "8f", 0.1659, 0.3808, 0.9802], ["C", "8f", 0.1998, 0.3462, 0.7949], ["C", "8f", 0.2034, 0.4668, 0.9009], ["H", "8f", 0.0676, 0.2963, 0.3952], ["H", "8f", 0.0945, 0.3314, 0.2601], ["H", "8f", 0.0958, 0.1077, 0.0155], ["H", "8f", 0.1572, 0.0426, 0.6862], ["H", "8f", 0.1679, 0.4753, 0.0629], ["H", "8f", 0.229, 0.4131, 0.733], ["H", "8f", 0.2352, 0.3721, 0.4211], ["Cl", "8f", 0.0287, 0.3136, 0.6128]], "relaxed_in": "r²SCAN+rVV10", "starting_structure": "a measured one from the Crystallography Open Database"}, "ground_state": {"method": "r²SCAN+rVV10", "program": "dft", "energy_above_hull_meV_per_atom": 138, "band_gap_eV": 3.08, "band_gap_with_spin_orbit_eV": 3.08, "magnetic_order": "none"}, "run_times": {"this_property": ["HSE06 single point with band energies, 2 runs (62 atoms, 10 k-points): 42 s (bands at 5 k-points) and 46 s (bands at 3 k-points) on 32 vCPUs (Intel Xeon).", "HSE06+SOC single point with band energies (62 atoms, 10 k-points, bands at 3 k-points): 5.4 min on 32 vCPUs (Intel Xeon).", "Together these used 3.7 vCPU-hours."]}}